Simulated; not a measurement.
{"formula": "CoO", "space_group": "R-3m", "property": "the elastic constants, and the bulk, shear and Young's moduli", "method": {"name": "small strains, starting from the crystal as relaxed in PBE+U (U = 3.32 eV on Co)", "program": "our DFT code", "run_in": "PBE+U", "as_run": ["Our DFT code strained the relaxed crystal, in PBE+U."], "in_general": "The cell is strained slightly along each independent direction, its atoms are relaxed, and the elastic constants are read from the stresses, in the ground state's own method and magnetic order. The moduli are Hill's means for a dense polycrystal at 0 K. They say how a perfect crystal gives at first, and nothing of when it yields or breaks. Our DFT code, VASP or ABINIT gives the forces and stresses, and our own scripts fit the constants to them. Outside our DFT code they also relax the atoms, and they correct VASP's stress for its cutoff."}, "notes": ["Our DFT code strained the relaxed crystal, in PBE+U."], "values": {"bulk_modulus_in_GPa": 170, "shear_modulus_in_GPa": 67, "Young's_modulus_in_GPa": 178}, "structure": {"cell": {"a": 3.056, "c": 7.408}, "sites": [["Co", "3a", 0, 0, 0], ["O", "3b", 0, 0, 0.5]], "relaxed_in": "PBE+U (U = 3.32 eV on Co)", "starting_structure": "a measured one from the Crystallography Open Database"}, "notes_on_the_results": {"notes": ["Elastic constants in GPa (atoms relaxed under strains of about 1%, x along a and y in the plane of a and b): C₁₁ = 254, C₁₂ = 129, C₁₃ = 125, C₃₃ = 265, C₄₄ = 72.1, C₁₄ = 4.6.", "A polycrystal, by Hill's mean: bulk modulus 170 GPa, shear modulus 67.3 GPa, Young's modulus 178 GPa, Poisson's ratio 0.32."]}, "run_times": {"this_calculation": ["Our DFT code, PBE+U relaxation in a fixed cell for the elastic constants, 5 runs (4 atoms, 500 k-points, spin-polarised, 1 step): 13 to 26 s each on 4 vCPUs (Intel Xeon), summing to 95 s."]}}